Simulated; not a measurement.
{"formula": "MnRh4Al3", "space_group": "I4/mmm", "property": "magnetic moments under pressure", "method": {"name": "r²SCAN, from cells of slightly less and more volume with the shape and atoms relaxed, at 0 K", "program": "dft", "known_error": "In our tests of r²SCAN on three strongly magnetic metals, the net moment's fall with pressure was within 12% of the measured one in two of them, but three times too small in YFe₂, and in 29 crystals whose d ln m/d ln V was 1 or more, another meta-GGA found no magnetic order in half, and typically differed by a factor of two in the rest."}, "notes": ["The remaining notes are on the crystal's structure and ground state.", "r²SCAN can give a metal moments that are too large, or that the real one lacks, and can choose the wrong order."], "structure": {"cell": {"a": 4.226, "c": 12.001}, "sites": [["Mn", "2a", 0, 0, 0], ["Rh", "8g", 0, 0.5, 0.1276], ["Al", "2b", 0, 0, 0.5], ["Al", "4e", 0, 0, 0.2489]], "relaxed_in": "r²SCAN", "starting_structure": "a guess, made by putting other elements into another crystal's structure, and relaxing or resizing it with learned potentials"}, "values": {"log_moment_slope_with_log_volume": 0.3, "hydrostatic_bulk_modulus_GPa": 205}, "ground_state": {"method": "r²SCAN", "program": "dft", "energy_above_hull_meV_per_atom": 0, "magnetic_order": "ferromagnetic"}, "notes_on_the_results": {"notes": ["With 2% less and more volume (steps of 0.02 in ln V), and the shape and atoms relaxed, in the same magnetic order, the pressure changes by +4.28 and −3.91 GPa, which is a bulk modulus of 205 GPa. Each 1% of volume changes a by 0.33% and c by 0.34%.", "The integral of the spin density's size, which is 0.66 μB per atom, changes by −0.61% when squeezed and by +0.59% when stretched, so d ln m/d ln V is 0.30. The net moment changes by −0.025 and +0.023 μB per formula unit."]}, "run_times": {"this_property": ["r²SCAN relaxation in a fixed cell, 5 runs (8 atoms, 800 k-points, spin-polarised): from 10 s (1 step) to 18 s (3 steps) on 16 vCPUs (AMD EPYC), summing to 65 s."]}}